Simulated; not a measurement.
{"formula": "Tl3TaS4", "space_group": "I-43m", "property": "relaxed structure and ground state", "method": {"name": "B3LYP", "program": "dft", "in_general": "The crystal is relaxed with density functional theory in a plane-wave PAW code, using B3LYP, a hybrid functional that was fitted to molecules, with a fifth of exact exchange, with spin. DFT starts from a learned potential's guess (PET-MAD or PET-OMat) where that lies near the starting structure, and from the starting structure too where the guess goes far. A few collinear magnetic orders are tried wherever a moment survives, and the relaxation keeps the starting symmetry unless such an order lowers it. All this is at 0 K, for perfectly ordered crystals, without zero-point energy, spin–orbit coupling, a Hubbard U or long-range dispersion forces. Here r²SCAN relaxes each crystal first and searches its magnetic orders. B3LYP then relaxes it again on a coarser k-mesh, and its energy is corrected to the usual mesh by the change that r²SCAN shows between the two. In HSE06, where we tested it, that leaves an error of about 2 meV per atom in an insulator, and up to 20 in a metal. Where both functionals give a crystal no moments and a gap of over 0.15 eV, and r²SCAN shows that the coarser mesh displaces its structure, that is corrected in the same way.", "caveats": ["Spin–orbit coupling, which is left out, may narrow this gap. In our tests on 202 insulators with thallium, pooled over methods from PBE and r²SCAN to hybrids and G₀W₀, it took 0.15 eV off the gap in the median, and up to 1.0."]}, "structure": {"cell": {"a": 8.017}, "sites": [["Tl", "6b", 0, 0.5, 0.5], ["Ta", "2a", 0, 0, 0], ["S", "8c", 0.165, 0.165, 0.165]], "relaxed_in": "B3LYP", "starting_structure": "a measured one from the Crystallography Open Database", "before_relaxation": {"space_group": "I-43m", "cell": {"a": 7.67}, "sites": [["Tl", "6b", 0, 0.5, 0.5], ["Ta", "2a", 0, 0, 0], ["S", "8c", 0.18, 0.18, 0.18]]}}, "values": {"volume_Å3_per_atom": 32.21, "density_g_per_cm3": 5.94, "formation_energy_eV_per_atom": -0.902, "band_gap_eV": 3.62, "least_direct_gap_eV": 3.62, "magnetic_order": "none"}, "measured": ["Measured at an unlisted temperature: a = 7.670 Å (Crevecoeur, Acta Crystallographica 17, 757, 1964; COD 2310548). The relaxed volume is 14.2% larger. In the measured cell, the relaxed fractional coordinates put every atom within 0.20 Å of its measured place."], "notes_on_the_results": {"notes": ["Relaxed Tl₃TaS₄: space group I-43m, 8 atoms in the primitive cell, 32.21 Å³ per atom, 5.94 g/cm³", "Neighbours: Tl has 4 S at 3.27 Å [TlS₄, with angles of 70 and 132°]. Ta has 4 S at 2.29 Å [TaS₄ tetrahedron]. S has 1 Ta at 2.29 Å and 3 Tl at 3.27 Å.", "Formation energy: −0.902 eV per atom, from hcp Tl (space group P6_3/mmc), bcc Ta (space group Im-3m) and orthorhombic S₈ (space group Fddd).", "Magnetism: no moments.", "r²SCAN had relaxed the crystal to 29.06 Å³ per atom.", "Band gap (B3LYP): 3.62 eV, direct, at H. Spin–orbit coupling, which is left out, may narrow this gap. In our tests on 202 insulators with thallium, pooled over methods from PBE and r²SCAN to hybrids and G₀W₀, it took 0.15 eV off the gap in the median, and up to 1.0. On this structure r²SCAN's gap is 2.82 eV, and direct."]}, "run_times": {"this_calculation": ["r²SCAN single point, 3 runs (8 atoms): from 7 s (4×4×4 k-mesh, spin-polarised) to 9 s (3×3×3 k-mesh) on 4 vCPUs, summing to 23 s.", "r²SCAN relaxation, 2 runs (8 atoms): 7 s (4×4×4 k-mesh, 4 steps) and 9 s (6×6×6 k-mesh, 2 steps) on 4 vCPUs (Intel Xeon 6975P-C).", "B3LYP relaxation (8 atoms, 3×3×3 k-mesh, 5 steps): 23 s on 16 vCPUs (AMD EPYC).", "r²SCAN single point with band energies, 2 runs (8 atoms, 32 k-points): 5 s (bands at 8 k-points) and 7 s (bands at 19 k-points) on 4 vCPUs (AMD EPYC).", "B3LYP single point (8 atoms, 32 k-points): 17 s on 16 vCPUs (Intel Xeon).", "Together these used 14 vCPU-minutes."]}}